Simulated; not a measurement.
{"formula": "Ba2FeInO5", "space_group": "Cmc2_1", "property": "effective masses", "method": {"name": "r²SCAN+U without spin–orbit coupling or phonons, as the bare bands' conductivity masses, averaged over each edge's carriers at 300 K", "program": "The DFT code and BoltzTraP2 26.3.1"}, "notes": ["A carrier's mass is the harmonic mean over directions.", "The distance to the next band is the least at one k-point, among the states within 0.1 eV of the edge.", "The masses are averaged over magnetic domains.", "Spin–orbit coupling on its heavy atoms can change the masses markedly.", "The moments are held in their order, which a real crystal may have lost at 300 K. Another order, even of nearly the same energy, can halve or double a heavy mass.", "These masses can depend strongly on the U, and with the same U two codes differed by a quarter in one of our tests. Real carriers in such a crystal may hop as small polarons, which are left out.", "The remaining notes are on the crystal's structure and ground state.", "In our tests on oxides, the gap in r²SCAN with a U missed measured ones by 0.5 eV on average, and was about as often too wide as too narrow.", "r²SCAN+U can choose the wrong magnetic order, or give one to a crystal that really has none."], "caution": "Some of these results are doubtful; see the notes after them.", "values": {"electron_mass_mₑ": 0.91, "electron_masses_by_direction_mₑ": {"along b": 0.64, "along a": 1.0, "along c": 1.3}, "electron_density_of_states_mass_mₑ": 0.76, "effective_density_of_conduction_states_at_300_K_per_cm3": 1.7e+19, "distance_to_the_next_conduction_band_of_its_spin_eV": 0.05, "hole_mass_mₑ": 11, "hole_masses_by_direction_mₑ": {"along c": 5.2, "along a": 20, "along b": 34}, "hole_density_of_states_mass_mₑ": 13, "effective_density_of_valence_states_at_300_K_per_cm3": 1.2e+21, "distance_to_the_next_valence_band_of_its_spin_eV": 0.0}, "structure": {"cell": {"a": 3.465, "b": 15.149, "c": 10.933}, "sites": [["Ba", "4a", 0, 0.1122, 0], ["Ba", "4a", 0, 0.1321, 0.3658], ["Fe", "4a", 0, 0.4435, 0.2332], ["In", "4a", 0, 0.212, 0.6562], ["O", "4a", 0, 0.0532, 0.6568], ["O", "4a", 0, 0.2914, 0.0313], ["O", "4a", 0, 0.3209, 0.2872], ["O", "4a", 0, 0.349, 0.678], ["O", "4a", 0, 0.4981, 0.3827]], "relaxed_in": "r²SCAN+U (U = 2.5 eV on Fe)", "starting_structure": "a calculated one from the Alexandria database"}, "ground_state": {"method": "r²SCAN+U", "program": "dft", "energy_above_hull_meV_per_atom": 89, "magnetic_order": "antiferromagnetic"}, "notes_on_the_results": {"notes": ["The magnetic cell is twice as large as the crystal's primitive cell. That folds the bands, so the next band can be the same one, brought from another wavevector.", "The remaining notes are on the crystal's structure and ground state.", "The crystal lies 89 meV per atom above another structure of this formula, one built by analogy with a form of Ba₂InGaO₅, in space group Ima2."], "on_the_method": {"known_error": "We have no test on magnets or on bands as narrow as its holes', whose masses depend strongly on the functional and the U, and whose real carriers often hop as small polarons."}}, "run_times": {"this_property": ["r²SCAN+U single point with band energies, 6 runs (36 atoms, 72 k-points, spin-polarised): from 48 s (bands at 1 k-point) to 8.4 min (bands at 320 k-points) on 16 vCPUs (AMD EPYC), summing to 27 min.", "BoltzTraP2, band interpolation and Boltzmann transport (36 atoms, 38 bands, 393 irreducible k-points): 8 s on 4 vCPUs (AMD EPYC).", "Together these used 7.1 vCPU-hours."]}}